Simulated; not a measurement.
{"formula": "V2Ga2Al7", "space_group": "C2/m", "property": "relaxed structure and formation energy", "method": {"name": "r²SCAN", "program": "dft", "known_error": "On magnetic metals in our tests, it missed measured formation enthalpies by 0.08 eV per atom and volumes by 2% on average. Its competing phases and elements may have used any of our builds. Put on one zero, their energies agreed within 0.13 meV per atom in nine of ten, but about one magnetic run in fifty ended in another state."}, "notes": ["A learned potential took the relaxation's first steps, and DFT finished it. No distortion of lower symmetry was looked for, except any that an order of spins or orbitals brings, so the crystal may be unstable against one.", "The hull is built from a list of measured and predicted phases of these elements, in the same method. Most of those were relaxed by a learned potential and then loosely by DFT, which in a few left the potential's cell as it was.", "In our tests the cohesive energies of 22 transition metals missed by 0.4 eV per atom on average, and a compound carries its elements' errors in proportion.", "The states at the Fermi level are averaged over about 0.1 eV.", "A label such as Al1 counts that element's sites, in the structure's order.", "The formation energy is relative to bcc V, α-Ga and fcc Al.", "Our list of phases has no other structure of this formula, so none was compared."], "caution": "Some of these results are doubtful; see the notes after them.", "structure": {"cell": {"a": 6.773, "b": 8.203, "c": 6.546, "beta": 110.28}, "sites": [["V", "4i", 0.3997, 0, 0.7022], ["Ga", "4g", 0, 0.2791, 0], ["Al", "2c", 0, 0, 0.5], ["Al", "4i", 0.1939, 0, 0.97], ["Al", "8j", 0.1962, 0.3077, 0.6568]], "relaxed_in": "r²SCAN", "before_relaxation": {"source": "a calculated one from the Alexandria database", "space_group": "C2/m", "cell": {"a": 6.816, "b": 8.27, "c": 6.589, "beta": 110.44}, "sites": [["V", "4i", 0.3995, 0, 0.7025], ["Ga", "4g", 0, 0.2794, 0], ["Al", "2c", 0, 0, 0.5], ["Al", "4i", 0.1926, 0, 0.9682], ["Al", "8j", 0.1967, 0.3093, 0.656]]}}, "values": {"formation_energy_eV_per_atom": -0.158, "energy_above_hull_meV_per_atom": 87, "cohesive_energy_eV_per_atom": 3.81, "band_gap_eV": 0.0, "states_at_fermi_level_per_eV_per_atom": 0.39, "unenhanced_sommerfeld_coefficient_mJ_per_K2_per_mol_of_atoms": 0.92, "density_g_per_cm3": 4.19, "volume_Å3_per_atom": 15.51, "magnetic_order": "antiferromagnetic", "kind_of_order_is_decided_in_this_method": false, "net_moment_μB_per_formula_unit": 0.0, "dimensions_of_bonding": 3, "is_polar": false, "nearest_neighbours_Å": {"Ga–Al": 2.57, "V–Al": 2.57}, "neighbours": {"V": "9 Al at 2.57 to 2.84 Å and 2 Ga at 2.57 Å", "Ga": "8 Al at 2.57 to 2.99 Å and 2 V at 2.57 Å", "Al1": "2 V at 2.57 Å (180° apart) and 10 Al (4 at 2.87, 2 at 2.90 and 4 at 3.04 Å) [distorted icosahedron]", "Al2": "2 V at 2.59 and 2.84 Å, 4 Ga (2 at 2.68 and 2 at 2.71 Å) and 6 Al (4 at 2.78 to 2.90 and 2 at 3.26 Å)", "Al3": "2 Ga at 2.57 and 2.99 Å, 7 Al at 2.58 to 3.26 Å and 3 V (1 at 2.65, 1 at 2.72 and 1 at 2.84 Å)"}, "shortest_distances_of_other_pairs_Å": {"V–V": 3.37, "Ga–Ga": 3.42}, "lowest_mixture_of_other_formulas": [{"formula": "VAl3", "space_group": "I4/mmm", "share_of_atoms": 0.727, "formation_energy_eV_per_atom": -0.336, "structure_is_from": "the Materials Project"}, {"formula": "Ga", "share_of_atoms": 0.182}, {"formula": "Al", "share_of_atoms": 0.091}], "energy_above_that_mixture_meV_per_atom": 87}, "notes_on_the_results": {"notes": ["The magnetic order is undecided, since the lowest states are too close to rank with confidence. Only some starts reach its moments, and DFT often gives such a metal moments that the real one lacks, so this one's may not be real."]}, "run_times": {"relaxation_and_ground_state": ["The learned potential PET-OMat, first guess at the structure, which DFT may not use (11 atoms): 9 s on 4 vCPUs (AMD EPYC).", "r²SCAN single point, 5 runs (11 atoms): from 17 s (240 k-points, light settings) to 23 s (63 k-points, spin-polarised) on 4 vCPUs (Intel Xeon), summing to 1.7 min.", "r²SCAN single point, 17 runs: from 5 s (11 atoms, 245 k-points, spin-polarised, light settings) to 34 s (22 atoms, 120 k-points, spin-polarised, light settings) on 16 vCPUs, summing to 5.1 min.", "r²SCAN relaxation, 5 runs (spin-polarised): from 16 s (11 atoms, 245 k-points, 5 steps) to 2.1 min (22 atoms, 288 k-points, 7 steps) on 16 vCPUs, summing to 4.0 min.", "r²SCAN single point with band energies (22 atoms, 288 k-points, bands at 205 k-points, spin-polarised): 32 s on 16 vCPUs (AMD EPYC).", "Together these used 2.7 vCPU-hours."]}}